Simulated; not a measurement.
{"formula": "V2NiRh3", "space_group": "Cmmm", "property": "relaxed structure and formation energy", "method": {"name": "r²SCAN", "program": "dft", "known_error": "On magnetic metals in our tests, it missed measured formation enthalpies by 0.08 eV per atom and volumes by 2% on average. Its competing phases and elements may have used any of our builds. Put on one zero, their energies agreed within 0.13 meV per atom in nine of ten, but about one magnetic run in fifty ended in another state."}, "notes": ["A learned potential took the relaxation's first steps, and DFT finished it. No distortion of lower symmetry was looked for, except any that an order of spins or orbitals brings, so the crystal may be unstable against one.", "The hull is built from a list of measured and predicted phases of these elements, in the same method. Most of those were relaxed by a learned potential and then loosely by DFT, which in a few left the potential's cell as it was.", "In our tests the cohesive energies of 22 transition metals missed by 0.4 eV per atom on average, and a compound carries its elements' errors in proportion.", "The states at the Fermi level are averaged over about 0.1 eV.", "A label such as Rh1 counts that element's sites, in the structure's order.", "The formation energy is relative to bcc V, ferromagnetic fcc Ni and fcc Rh.", "Our list of phases has no other structure of this formula, so none was compared.", "r²SCAN can give a metal moments that are too large, or that the real one lacks, and can choose the wrong order."], "structure": {"cell": {"a": 3.816, "b": 11.431, "c": 3.57}, "sites": [["V", "4i", 0, 0.3386, 0], ["Ni", "2a", 0, 0, 0], ["Rh", "2c", 0.5, 0, 0.5], ["Rh", "4j", 0, 0.1662, 0.5]], "relaxed_in": "r²SCAN", "before_relaxation": {"source": "a calculated one from the Alexandria database", "space_group": "Cmmm", "cell": {"a": 3.851, "b": 11.544, "c": 3.603}, "sites": [["V", "4i", 0, 0.339, 0], ["Ni", "2a", 0, 0, 0], ["Rh", "2c", 0.5, 0, 0.5], ["Rh", "4j", 0, 0.1668, 0.5]]}}, "values": {"formation_energy_eV_per_atom": -0.38, "energy_above_hull_meV_per_atom": 5, "cohesive_energy_eV_per_atom": 5.43, "band_gap_eV": 0.0, "states_at_fermi_level_per_eV_per_atom": 0.73, "unenhanced_sommerfeld_coefficient_mJ_per_K2_per_mol_of_atoms": 1.73, "density_g_per_cm3": 10.01, "volume_Å3_per_atom": 12.97, "magnetic_order": "ferrimagnetic", "kind_of_order_is_decided_in_this_method": true, "net_moment_μB_per_formula_unit": 1.25, "dimensions_of_bonding": 3, "is_polar": false, "nearest_neighbours_Å": {"V–Rh": 2.57, "Ni–Rh": 2.61}, "neighbours": {"V": "8 Rh (2 at 2.57, 4 at 2.61 and 2 at 2.66 Å), 2 Ni at 2.65 Å and 2 V at 2.78 Å [cuboctahedron]", "Ni": "8 Rh at 2.61 Å and 4 V at 2.65 Å [cuboctahedron]", "Rh1": "4 V at 2.57 Å, 4 Ni at 2.61 Å and 4 Rh at 2.69 Å [cuboctahedron]", "Rh2": "2 Ni at 2.61 Å, 6 V (4 at 2.61 and 2 at 2.66 Å) and 4 Rh (2 at 2.69 and 2 at 2.70 Å) [cuboctahedron]"}, "shortest_distances_of_other_pairs_Å": {"Ni–Ni": 3.57}, "lowest_mixture_of_other_formulas": [{"formula": "VRh3", "space_group": "P6_3/mmc", "share_of_atoms": 0.444, "formation_energy_eV_per_atom": -0.424, "structure_is_from": "the Materials Project"}, {"formula": "VRh", "space_group": "Cmmm", "share_of_atoms": 0.333, "formation_energy_eV_per_atom": -0.442, "structure_is_from": "the Materials Project"}, {"formula": "VNi3", "space_group": "I4/mmm", "share_of_atoms": 0.222, "formation_energy_eV_per_atom": -0.223, "structure_is_from": "the Materials Project"}], "energy_above_that_mixture_meV_per_atom": 5}, "notes_on_the_results": {"notes": ["The VRh₃ in the mixture lies 9 meV per atom below a measured form, which is in space group Pm-3m (COD 1523066)."]}, "run_times": {"relaxation_and_ground_state": ["The learned potential PET-OMat, first guess at the structure, which DFT may not use (6 atoms): 12 s on 4 vCPUs (Intel Xeon).", "r²SCAN single point, 8 runs (6 atoms): from 6 s (120 k-points, spin-polarised) to 19 s (1,080 k-points, spin-polarised) on 4 vCPUs (AMD EPYC), summing to 1.7 min.", "r²SCAN single point, 12 runs (12 atoms, spin-polarised): from 11 s (300 k-points, light settings) to 23 s (288 k-points, light settings) on 16 vCPUs (AMD EPYC), summing to 3.2 min.", "r²SCAN relaxation, 3 runs (spin-polarised): from 15 s (6 atoms, 480 k-points, 5 steps) to 35 s (12 atoms, 540 k-points, 4 steps) on 16 vCPUs (AMD EPYC), summing to 66 s.", "r²SCAN single point with band energies (6 atoms, 1,080 k-points, bands at 415 k-points, spin-polarised): 17 s on 16 vCPUs (AMD EPYC).", "Together these used 81 vCPU-minutes."]}}